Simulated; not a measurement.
{"formula": "Ag14InGa", "space_group": "Amm2", "property": "orbital make-up of the electronic states", "method": {"name": "r²SCAN, with Löwdin's projections of the states", "program": "our DFT code", "known_error": "In our tests on 61 crystals, our DFT code and VASP agreed within 0.05 eV on a centre and 1 point on a share nine times in ten, but another choice of orbitals often changes a share by 10 to 60% of itself, and typically moves a centre by 0.1 eV, or by 0.3 for an early metal's d and 0.7 for a metal's p."}, "notes": ["Our DFT code projects the states on free atoms' orbitals, made orthogonal by Löwdin's method, and our own script averages over energy, so counts and shares are approximate.", "A shell's centre is the mean energy of the middle 80% of its filled states, over all its element's atoms, and its marks are the means around their 10% and 90% points. Its count includes its share of the bonds, so a formally empty shell has one too.", "Energies are from the Fermi level, and states are counted down to −12 eV, or −17 for In 5s, In 5p, Ga 4s and Ga 4p. A shell may have gaps between its marks, so its centre is a mean and needn't be a level. Weight in a distant band can pull a mark far out, and the centre too.", "Densities of states are of both spins, and are converged to about 5%, except beside narrow peaks and in dips. Those at the Fermi level are averaged over about 0.1 eV, so beside a steep edge they take in its tail.", "These states are calculated without spin–orbit coupling, which would split In 5p."], "caution": "Some of these results are doubtful; see the notes after them.", "structure": {"cell": {"a": 9.51, "b": 5.854, "c": 10.068}, "sites": [["Ag", "2a", 0, 0, 0], ["Ag", "2a", 0, 0, 0.5005], ["Ag", "4c", 0.2459, 0, 0.1674], ["Ag", "4c", 0.2506, 0, 0.6687], ["Ag", "4d", 0, 0.249, 0.7501], ["Ag", "4e", 0.5, 0.2487, 0.0841], ["Ag", "8f", 0.2483, 0.248, 0.9182], ["In", "2b", 0.5, 0, 0.3341], ["Ga", "2b", 0.5, 0, 0.8341]], "relaxed_in": "r²SCAN", "starting_structure": "a calculated one from the Alexandria database"}, "values": {"filled_shells": {"Ag 4d": {"electrons_per_atom": 9.9, "centre_eV": -4.84, "lower_mark_eV": -6.2, "upper_mark_eV": -3.5}, "In 5s": {"electrons_per_atom": 1.3, "centre_eV": -6.06, "lower_mark_eV": -9.0, "upper_mark_eV": -1.2}, "In 5p": {"electrons_per_atom": 2.6, "centre_eV": -3.62, "lower_mark_eV": -7.2, "upper_mark_eV": -0.6}, "Ga 4s": {"electrons_per_atom": 1.4, "centre_eV": -6.23, "lower_mark_eV": -9.0, "upper_mark_eV": -1.3}, "Ga 4p": {"electrons_per_atom": 2.6, "centre_eV": -3.4, "lower_mark_eV": -6.9, "upper_mark_eV": -0.5}}, "states_at_the_fermi_level_per_eV_per_atom": 0.29, "mean_states_per_eV_per_atom_in_ranges_from_the_fermi_level": {"−1.5 to 0 eV": 0.27, "−0.3 to 0 eV": 0.3, "0 to 0.3 eV": 0.26, "0 to 1.5 eV": 0.26}, "shares_at_the_fermi_level_percent": {"Ag 4d": 13, "Ga 4p": 11, "In 5p": 9, "Ga 4s": 3, "In 5s": 3, "the rest": 61}, "states_at_the_fermi_level_per_eV_per_atom_of_its_element": {"Ag 4d": 0.044, "In 5s": 0.13, "In 5p": 0.43, "Ga 4s": 0.14, "Ga 4p": 0.5}}, "ground_state": {"method": "r²SCAN", "program": "our DFT code", "energy_above_hull_meV_per_atom": 18, "magnetic_order": "none"}, "notes_on_the_results": {"notes": ["Within 1.5 eV of the Fermi level the density of states, per eV and atom and averaged over about 0.1 eV, is highest (0.30) at −0.15 eV. Within 1.5 eV of the Fermi level it is lowest (0.23) at +0.95 eV.", "The rest of the states lies in shells that aren't named, such as most elements' outer s, or in no orbital, as between the atoms. At the Fermi level it is so large that the named shells are a poor description. Most metals' empty p shells aren't projected on, so their neighbours' counts and shares take in part of that weight."]}, "run_times": {"this_property": ["Our DFT code, r²SCAN single point with density of states (16 atoms, 196 k-points, 1,183-point k-mesh for the density of states): 2.2 min on 16 vCPUs (Intel Xeon)."]}}